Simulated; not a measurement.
{"formula": "Rb2Yb2SbAs", "space_group": "P4mm", "property": "spin–orbit splittings at the band edges", "method": {"name": "r²SCAN with spin–orbit coupling", "program": "dft", "known_error": "In our tests on 11 semiconductors with no atom heavier than tellurium, r²SCAN's split-off energies were typically 5% under the measured ones (in Carrier and Wei, arXiv:cond-mat/0403409), while its gaps are usually too narrow, and its spin splittings have had only one test against measurement (Sakano et al., arXiv:1205.3005)."}, "notes": ["The bands, and so the gap, were made self-consistent with spin–orbit coupling, with no atom moved.", "The remaining notes are on the crystal's structure and ground state.", "r²SCAN binds trivalent Yb too weakly, by about 0.6 eV for each Yb atom beyond its usual error, and divalent YbCl₂ by 0.4, in our tests against measurement.", "r²SCAN puts ytterbium's filled 4f states too high, so the real gap may be much wider than r²SCAN's.", "With spin–orbit coupling a gap in r²SCAN+rVV10 is usually too narrow, so it needn't be nearer the real one than the gap without."], "values": {"r²SCAN_gap_without_the_coupling_eV": 0.22, "r²SCAN_gap_with_the_coupling_eV": 0.0}, "structure": {"cell": {"a": 5.141, "c": 8.29}, "sites": [["Rb", "1a", 0, 0, 0], ["Rb", "1b", 0.5, 0.5, 0.2603], ["Yb", "2c", 0.5, 0, 0.6464], ["Sb", "1a", 0, 0, 0.4351], ["As", "1b", 0.5, 0.5, 0.817]], "relaxed_in": "r²SCAN+rVV10", "starting_structure": "a calculated one from the Open Quantum Materials Database"}, "ground_state": {"method": "r²SCAN+rVV10", "program": "dft", "energy_above_hull_meV_per_atom": 64, "magnetic_order": "none"}, "notes_on_the_results": {"notes": ["With the coupling any gap is under 0.05 eV in this functional, so there are no band edges to tell of.", "The remaining notes are on the crystal's structure and ground state.", "Spin–orbit coupling takes the ground state's density of states at the Fermi level from 0.00 to 10.98 per eV per atom."]}, "run_times": {"this_property": ["r²SCAN single point, 2 runs (6 atoms): 15 s (75 k-points) and 17 s (192 k-points) on 4 vCPUs (Intel Xeon).", "r²SCAN single point with band energies, 2 runs (6 atoms, 100 k-points): 26 s (bands at 28 k-points) and 37 s (bands at 66 k-points) on 4 vCPUs (Intel Xeon).", "r²SCAN+SOC single point with band energies (6 atoms, 64 k-points, with a search for the band edges over many further k-points): 18 s on 16 vCPUs (AMD EPYC).", "Together these used 11 vCPU-minutes."]}}